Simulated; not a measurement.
{"formula": "Mn3V2Si3O12", "space_group": "P-1", "property": "Bader charges", "method": {"name": "r²SCAN+U (U = 1.7 eV on Mn and 1 eV on V), with Bader's analysis of the density", "program": "our DFT code", "known_error": "In our tests on over 100 crystals, our DFT code's and VASP's mean charges of an element differed by 0.01 e in the median, and by about 0.3 e at most, in perchlorates, where our DFT code's match a calculation with all the electrons."}, "notes": ["A Bader charge is not an oxidation state: in a salt it's usually smaller, and in an alloy it also counts how the atoms share the space.", "Our own script averages the atoms' charges, and gives any maximum of the density on a bond between two like atoms of a non-metal or metalloid to those atoms.", "The remaining notes are on the crystal's structure and ground state.", "In our tests on oxides, the gap in r²SCAN with a U missed measured ones by 0.5 eV on average, and was about as often too wide as too narrow.", "r²SCAN+U can choose the wrong magnetic order, or give one to a crystal that really has none.", "With a U, an order of the d orbitals can distort a crystal far more than it really does."], "caution": "The crystal's structure or ground state is in some doubt; see the notes after the results.", "values": {"mean_charges_e": {"Mn": 1.59, "V": 2.01, "Si": 3.3, "O": -1.56}, "mean_basin_volumes_Å3": {"Mn": 10.1, "V": 7.7, "Si": 2.8, "O": 12.8}}, "structure": {"cell": {"a": 10.243, "b": 10.262, "c": 10.265, "alpha": 109.62, "beta": 109.26, "gamma": 109.45}, "sites": [["Mn", "2i", 0.1242, 0.374, 0.247], ["Mn", "2i", 0.1272, 0.7504, 0.3731], ["Mn", "2i", 0.2496, 0.6283, 0.8714], ["Mn", "2i", 0.2512, 0.1251, 0.3751], ["Mn", "2i", 0.3722, 0.1276, 0.7509], ["Mn", "2i", 0.3749, 0.2517, 0.1254], ["V", "1a", 0, 0, 0], ["V", "1b", 0, 0, 0.5], ["V", "1c", 0, 0.5, 0], ["V", "1d", 0.5, 0, 0], ["V", "1e", 0.5, 0.5, 0], ["V", "1f", 0.5, 0, 0.5], ["V", "1g", 0, 0.5, 0.5], ["V", "1h", 0.5, 0.5, 0.5], ["Si", "2i", 0.1254, 0.2501, 0.8752], ["Si", "2i", 0.126, 0.8753, 0.7509], ["Si", "2i", 0.2492, 0.8749, 0.1249], ["Si", "2i", 0.2497, 0.3748, 0.625], ["Si", "2i", 0.3748, 0.625, 0.2501], ["Si", "2i", 0.3749, 0.7491, 0.6246], ["O", "2i", 0.0145, 0.8941, 0.3073], ["O", "2i", 0.0147, 0.1189, 0.2078], ["O", "2i", 0.0879, 0.3946, 0.8793], ["O", "2i", 0.0887, 0.6944, 0.7119], ["O", "2i", 0.1051, 0.6924, 0.9855], ["O", "2i", 0.1059, 0.4134, 0.6205], ["O", "2i", 0.1205, 0.211, 0.0161], ["O", "2i", 0.1231, 0.9122, 0.6071], ["O", "2i", 0.1926, 0.6046, 0.4853], ["O", "2i", 0.1944, 0.5902, 0.2113], ["O", "2i", 0.2074, 0.0149, 0.1188], ["O", "2i", 0.2073, 0.1925, 0.5866], ["O", "2i", 0.2891, 0.9127, 0.3057], ["O", "2i", 0.2925, 0.38, 0.4856], ["O", "2i", 0.3057, 0.2882, 0.9098], ["O", "2i", 0.3082, 0.015, 0.8964], ["O", "2i", 0.3795, 0.4843, 0.2897], ["O", "2i", 0.38, 0.8932, 0.5865], ["O", "2i", 0.3939, 0.5135, 0.8073], ["O", "2i", 0.3937, 0.8794, 0.0869], ["O", "2i", 0.4112, 0.7883, 0.805], ["O", "2i", 0.4133, 0.6211, 0.1061], ["O", "2i", 0.4845, 0.1924, 0.6053], ["O", "2i", 0.4845, 0.2921, 0.3809]], "relaxed_in": "r²SCAN+U (U = 1.7 eV on Mn and 1 eV on V)", "starting_structure": "a calculated one from the Materials Project"}, "ground_state": {"method": "r²SCAN+U", "program": "our DFT code", "energy_above_hull_meV_per_atom": 14, "magnetic_order": "ferromagnetic", "kind_of_order_is_decided_in_this_method": false}, "notes_on_the_results": {"notes": ["The remaining notes are on the crystal's structure and ground state.", "The crystal's structure is within 0.1 Å of space group Ia-3d.", "The crystal's relaxation began in space group Ia-3d with 80 atoms in the primitive cell, and didn't keep that symmetry.", "The magnetic order is undecided, since the lowest states are too close to rank with confidence."]}, "run_times": {"this_property": ["Our DFT code, r²SCAN+U single point with Bader charges (80 atoms, 4×4×4 k-mesh, spin-polarised): 5.7 min on 32 vCPUs (AMD EPYC)."]}}